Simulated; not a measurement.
{"material": "amorphous SiO₂/largely crystalline HfO₂ with an oxide layer of 75% Pb and 25% Cs", "family": "dipole layers between amorphous silica and largely crystalline hafnia", "design": {"dopant": "Cs", "codopant": "Pb", "share": 75}, "added_cations_1e14_per_cm2": {"Cs": 1.81, "Pb": 5.44}, "method": "Learned potentials made this structure. NEP89 quenched the two films, and PET-MAD relaxed them, and then, with every mass set to 25 u, melted the middle of the stack at 5000 K, held it at 3200 K for 4.5 ps, cooled it to 1400 K in 9 ps and then to 100 K, and relaxed it. r²SCAN at 500 eV (PAW, Γ point, dipole correction) then relaxed it for up to 12 steps, towards 0.12 eV/Å. Atoms tagged 0 stayed where the potentials put them, and those tagged 2 moved as one body. The undoped stacks' and crystalline oxides' values were calculated beforehand in the DFT code, with the same PAW files. A threshold shift is the vacuum step of a blank, which is the same stack with a layer of HfO₂, less this stack's.", "check_against_measurements": "This method missed its check: for six elements, differences between mean shifts were 0.32 V off, where 0.25 was allowed and predicting no change gives 0.44. That supports a large change's direction, and not its size. The other quantities are unchecked. No measured shift was compared for Cs. No measured shift was compared for Pb.", "limits": "There is no silicon channel, gate metal or fixed charge, and the layer was put at the interface by hand. The potentials have no explicit long-range electrostatics. PET-MAD's energies favour large dipoles more than r²SCAN's do, so it probably exaggerates differences between layers. The slab's free faces can set its gap. The melt's height is fixed by an assumed volume for each oxide, which the added thickness mostly repeats.", "note": "This is one small glass. Its step scatters from glass to glass by 0.6 to 1.2 V, depending on the layer, so only the mean of many is a prediction. A state's shares are as the DFT code divides it among the atoms, and another division would give other shares.", "zero_of_the_shifts": "The blank only adds HfO₂ to HfO₂, which should shift nothing, yet its vacuum step lies 0.26 ± 0.05 V from that of the stack with no layer, for an unknown cause. So the zero of these shifts is unsure by about that much, and those from the blank were mostly more negative than the measured ones.", "threshold_shift_of_all_cells_V": {"mean": -1.32, "standard_error": 0.08, "cells": 127, "mean_from_the_stack_with_no_layer": -1.052}, "r2SCAN": {"vacuum_step_hafnia_less_silica_eV": -0.635, "slab_gap_eV": 3.099, "highest_filled_state_shares": {"O": 0.75, "Si": 0.02, "Hf": 0.02, "Cs": 0.0, "Pb": 0.2}, "lowest_empty_state_shares": {"O": 0.35, "Si": 0.01, "Hf": 0.03, "Cs": 0.0, "Pb": 0.61}, "threshold_shift_V": -0.641, "largest_force_left_eV_per_angstrom": 0.074, "dopants": {"Cs": {"effective_coordination_number": 6.7, "oxygen_bond_angstrom": 3.039, "share_of_its_oxygens_on_Si": 0.6, "share_of_its_oxygens_on_Hf": 0.4}, "Pb": {"effective_coordination_number": 2.88, "oxygen_bond_angstrom": 2.278, "share_of_its_oxygens_on_Si": 0.44, "share_of_its_oxygens_on_Hf": 0.62}}, "Si_O_Si_bridges": 43, "oxygens_on_one_Si": 10, "O_O_bonds": 0}, "structure_from_the_learned_potentials": {"cell_angstrom": [10.5, 10.5, 30.0], "elements": "O O O O O O Si O Si Si Si O O O O O Si Si Si O O O O O O Si Si Si O O O Si O O O O Si O O O O Si O O O O Si Si O O Si Si O O Si O O O O O Si Si Si Si O O O Si O O O Si O O Hf O O Hf Hf Hf O O O Hf O O O O Hf O O O Hf O O Hf O O O O Hf O Hf O O Hf O O O O O O Hf Hf Hf O Hf Hf O O O Hf Hf O Hf O O O Hf O Hf O O O O O O O O Hf Hf O O Hf Cs O Pb O O Pb O O Pb Pb Pb O O Pb Cs", "tags": "010001100100101110101101100111011110100001101111011100001100000110101010222211121121122122122121222111221222211122111111122211121211212121222211111111111111111", "positions_angstrom": [[2.609, 7.785, 8.286], [5.351, 4.668, 12.702], [5.663, 5.964, 8.503], [4.306, 8.141, 6.338], [8.296, 1.01, 6.175], [6.8, 7.096, 12.236], [8.633, 3.497, 11.315], [8.242, 5.737, 7.498], [5.286, 4.387, 8.437], [0.421, 3.825, 13.321], [10.488, 8.053, 6.452], [6.395, 3.799, 7.428], [2.88, 0.575, 12.358], [2.153, 3.563, 5.718], [5.252, 3.93, 9.984], [1.07, 9.524, 9.733], [1.9, 1.032, 13.592], [8.825, 5.439, 6.012], [1.253, 7.986, 9.15], [3.838, 4.085, 7.775], [4.496, 0.938, 10.177], [1.184, 4.974, 12.453], [0.274, 1.742, 6.008], [7.704, 4.784, 11.122], [7.959, 10.222, 12.68], [6.728, 1.001, 6.505], [0.624, 3.317, 6.252], [2.498, 0.684, 16.46], [7.73, 6.998, 9.768], [7.764, 2.13, 11.327], [6.477, 1.127, 8.133], [5.686, 0.313, 9.278], [1.068, 2.342, 13.187], [6.874, 10.333, 10.272], [3.697, 2.911, 11.738], [6.797, 8.0, 7.522], [0.599, 3.268, 9.364], [1.538, 8.068, 5.934], [9.853, 0.628, 8.203], [2.889, 5.972, 6.263], [6.051, 10.086, 6.081], [1.827, 5.499, 11.061], [1.098, 1.727, 9.665], [4.785, 4.361, 5.358], [3.726, 1.239, 17.346], [1.609, 4.307, 10.006], [4.182, 1.374, 11.735], [0.157, 0.405, 9.576], [9.567, 6.902, 5.714], [9.645, 3.414, 10.041], [7.97, 0.515, 11.294], [7.922, 6.403, 11.303], [9.976, 4.324, 5.682], [4.895, 9.647, 8.403], [7.15, 6.618, 8.316], [6.222, 2.207, 5.521], [5.418, 1.012, 12.659], [1.291, 6.888, 10.33], [7.487, 4.775, 5.249], [0.604, 3.731, 7.807], [3.409, 4.463, 6.241], [5.507, 8.925, 7.084], [6.265, 3.812, 5.807], [4.511, 4.281, 11.42], [3.446, 5.527, 11.175], [0.049, 7.833, 8.104], [9.423, 3.646, 12.734], [2.859, 7.511, 6.703], [0.469, 4.325, 14.883], [9.984, 9.557, 6.103], [9.512, 0.302, 10.706], [9.77, 0.587, 6.596], [8.938, 3.611, 22.737], [1.945, 8.862, 22.744], [7.188, 10.276, 23.222], [3.688, 1.216, 24.751], [0.145, 7.621, 20.833], [3.804, 0.543, 19.284], [1.748, 3.524, 20.558], [5.44, 2.363, 24.325], [1.605, 4.462, 18.8], [2.58, 9.567, 16.247], [3.693, 8.907, 24.702], [2.617, 8.6, 14.194], [5.297, 4.55, 18.889], [1.941, 6.14, 22.934], [7.191, 6.466, 24.746], [0.345, 10.138, 21.041], [7.19, 5.026, 23.221], [1.94, 3.612, 22.74], [0.359, 6.837, 17.382], [5.443, 3.609, 22.738], [3.689, 10.275, 23.226], [3.792, 6.759, 17.557], [8.94, 8.86, 22.74], [2.178, 7.833, 17.413], [0.191, 6.466, 24.748], [5.438, 0.888, 22.936], [7.19, 1.217, 24.747], [7.21, 4.847, 21.167], [9.063, 8.975, 20.493], [3.744, 7.454, 20.956], [8.939, 2.363, 24.322], [3.691, 3.658, 24.696], [5.128, 9.609, 18.899], [1.942, 7.611, 24.326], [1.94, 0.89, 22.936], [0.189, 1.218, 24.749], [3.692, 6.464, 24.747], [1.982, 9.58, 18.899], [2.227, 1.726, 19.876], [3.591, 4.558, 20.946], [0.19, 10.277, 23.225], [3.69, 5.026, 23.22], [0.488, 0.715, 19.21], [0.203, 4.861, 21.058], [5.691, 3.53, 20.55], [4.005, 6.065, 19.443], [8.728, 7.407, 19.289], [9.032, 4.802, 18.91], [4.912, 1.81, 20.138], [5.441, 7.612, 24.322], [1.94, 2.363, 24.324], [0.189, 8.908, 24.7], [5.414, 8.706, 20.619], [3.638, 9.972, 21.096], [7.384, 2.531, 20.027], [8.94, 0.887, 22.934], [1.989, 8.516, 20.716], [5.438, 8.86, 22.737], [8.827, 3.684, 20.564], [7.209, 9.636, 21.043], [5.441, 6.138, 22.932], [10.371, 2.4, 20.121], [7.187, 8.909, 24.697], [1.765, 7.696, 12.765], [7.19, 3.66, 24.698], [1.992, 6.96, 19.327], [0.187, 3.659, 24.695], [0.19, 5.027, 23.222], [8.941, 7.612, 24.325], [8.941, 6.139, 22.934], [9.321, 10.212, 18.929], [10.471, 6.217, 19.325], [4.458, 8.156, 10.884], [4.566, 8.456, 13.842], [2.106, 3.699, 16.79], [2.028, 7.159, 15.449], [1.137, 1.256, 17.204], [5.853, 6.304, 13.998], [1.18, 10.143, 13.957], [2.702, 1.411, 14.986], [10.277, 8.65, 12.218], [10.417, 6.5, 15.118], [6.231, 10.157, 14.077], [9.381, 6.658, 11.895], [5.825, 6.992, 19.684], [7.201, 6.122, 18.165], [7.052, 1.027, 17.678]]}, "structure_after_r2SCAN": {"cell_angstrom": [10.5, 10.5, 30.0], "elements": "O O O O O O Si O Si Si Si O O O O O Si Si Si O O O O O O Si Si Si O O O Si O O O O Si O O O O Si O O O O Si Si O O Si Si O O Si O O O O O Si Si Si Si O O O Si O O O Si O O Hf O O Hf Hf Hf O O O Hf O O O O Hf O O O Hf O O Hf O O O O Hf O Hf O O Hf O O O O O O Hf Hf Hf O Hf Hf O O O Hf Hf O Hf O O O Hf O Hf O O O O O O O O Hf Hf O O Hf Cs O Pb O O Pb O O Pb Pb Pb O O Pb Cs", "tags": "010001100100101110101101100111011110100001101111011100001100000110101010222211121121122122122121222111221222211122111111122211121211212121222211111111111111111", "positions_angstrom": [[2.609, 7.785, 8.286], [5.357, 4.8, 12.653], [5.663, 5.964, 8.503], [4.306, 8.141, 6.338], [8.296, 1.01, 6.175], [7.015, 7.136, 12.303], [8.692, 3.462, 11.326], [8.242, 5.737, 7.498], [5.286, 4.387, 8.437], [0.551, 3.811, 13.37], [10.488, 8.053, 6.452], [6.395, 3.799, 7.428], [2.962, 0.57, 12.362], [2.153, 3.563, 5.718], [5.292, 3.924, 9.981], [1.068, 9.535, 9.725], [2.109, 1.017, 13.692], [8.825, 5.439, 6.012], [1.257, 7.998, 9.155], [3.838, 4.085, 7.775], [4.512, 0.962, 10.16], [1.31, 4.984, 12.526], [0.274, 1.742, 6.008], [7.79, 4.78, 11.242], [7.977, 10.223, 12.714], [6.728, 1.001, 6.505], [0.624, 3.317, 6.252], [3.113, 0.56, 16.441], [7.721, 6.957, 9.775], [7.795, 2.117, 11.369], [6.477, 1.127, 8.133], [5.695, 0.311, 9.279], [1.275, 2.353, 13.4], [6.881, 10.329, 10.278], [3.744, 2.931, 11.757], [6.797, 8.0, 7.522], [0.554, 3.269, 9.361], [1.538, 8.068, 5.934], [9.853, 0.628, 8.203], [2.889, 5.972, 6.263], [6.051, 10.086, 6.081], [1.83, 5.523, 11.08], [1.068, 1.738, 9.691], [4.785, 4.361, 5.358], [4.452, 0.951, 17.225], [1.49, 4.333, 10.06], [4.238, 1.395, 11.725], [0.144, 0.402, 9.586], [9.567, 6.902, 5.714], [9.562, 3.378, 9.953], [7.97, 0.499, 11.321], [8.039, 6.402, 11.304], [9.976, 4.324, 5.682], [4.895, 9.647, 8.403], [7.15, 6.618, 8.316], [6.222, 2.207, 5.521], [5.508, 1.062, 12.609], [1.349, 6.931, 10.355], [7.487, 4.775, 5.249], [0.604, 3.731, 7.807], [3.409, 4.463, 6.241], [5.507, 8.925, 7.084], [6.265, 3.812, 5.807], [4.529, 4.307, 11.401], [3.449, 5.51, 11.075], [0.049, 7.833, 8.104], [9.613, 3.534, 12.672], [2.859, 7.511, 6.703], [0.519, 4.34, 14.915], [9.984, 9.557, 6.103], [9.506, 0.252, 10.719], [9.77, 0.587, 6.596], [9.897, 3.386, 22.722], [2.904, 8.637, 22.729], [8.147, 10.051, 23.207], [4.647, 0.991, 24.736], [1.111, 7.393, 20.863], [4.713, 0.337, 19.174], [2.72, 3.28, 20.557], [6.399, 2.138, 24.31], [2.557, 4.242, 18.819], [3.048, 9.444, 16.201], [4.652, 8.682, 24.687], [2.858, 8.611, 14.16], [6.313, 4.423, 18.878], [2.9, 5.915, 22.919], [8.15, 6.242, 24.731], [1.284, 9.9, 21.055], [8.149, 4.801, 23.206], [2.9, 3.387, 22.725], [1.228, 6.519, 17.401], [6.402, 3.384, 22.723], [4.648, 10.05, 23.211], [4.651, 6.641, 17.475], [9.899, 8.635, 22.725], [2.997, 7.637, 17.367], [1.15, 6.241, 24.734], [6.398, 0.664, 22.922], [8.149, 0.992, 24.732], [8.166, 4.652, 21.142], [9.998, 8.716, 20.512], [4.691, 7.249, 20.889], [9.898, 2.138, 24.307], [4.65, 3.433, 24.681], [6.112, 9.473, 18.856], [2.901, 7.386, 24.311], [2.899, 0.665, 22.921], [1.148, 0.993, 24.734], [4.651, 6.24, 24.732], [2.892, 9.374, 18.872], [3.146, 1.46, 19.923], [4.549, 4.366, 20.903], [1.149, 10.052, 23.21], [4.649, 4.801, 23.205], [1.381, 0.492, 19.283], [1.161, 4.629, 21.062], [6.622, 3.34, 20.526], [4.941, 5.889, 19.36], [9.655, 7.118, 19.364], [10.002, 4.526, 18.891], [5.799, 1.717, 19.87], [6.4, 7.387, 24.307], [2.899, 2.138, 24.309], [1.148, 8.683, 24.685], [6.354, 8.54, 20.572], [4.602, 9.782, 21.041], [8.306, 2.286, 20.082], [9.899, 0.662, 22.919], [2.94, 8.308, 20.694], [6.397, 8.635, 22.722], [9.755, 3.445, 20.569], [8.157, 9.409, 21.037], [6.4, 5.913, 22.917], [11.309, 2.179, 20.167], [8.147, 8.684, 24.682], [1.837, 7.695, 12.834], [8.149, 3.435, 24.683], [2.898, 6.762, 19.285], [1.146, 3.434, 24.68], [1.149, 4.802, 23.207], [9.9, 7.387, 24.31], [9.9, 5.914, 22.92], [10.249, 9.942, 18.946], [11.415, 5.966, 19.392], [4.61, 8.076, 10.843], [4.774, 8.53, 13.71], [2.356, 3.603, 16.729], [2.652, 7.043, 15.382], [1.836, 1.185, 17.282], [5.952, 6.369, 14.012], [1.381, 10.152, 14.112], [3.136, 1.314, 14.965], [10.33, 8.638, 12.342], [10.928, 6.538, 15.254], [6.278, 10.286, 14.133], [9.551, 6.675, 11.728], [6.746, 6.855, 19.576], [8.157, 5.886, 18.144], [8.064, 0.866, 17.634]]}, "run_times": ["melt and quench of 2 cells with the learned potential PET-MAD, 64 runs (159 atoms): 3,173 to 6,071 s each on 4 vCPUs (AMD EPYC).", "r²SCAN relaxation, 127 runs (159 atoms): 117 to 1,198 s each on 16 vCPUs (AMD EPYC, Intel Xeon).", "HSE06 single point, 4 runs (159 atoms): 474 to 796 s each on 16 vCPUs (AMD EPYC, Intel Xeon)."]}